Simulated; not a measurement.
{"formula": "Ta2Mo2C3", "space_group": "C2/m", "property": "Raman spectrum", "method": {"name": "harmonic modes at Γ, from force constants by perturbation theory in r²SCAN", "program": "The DFT code, with our own scripts for the modes and their symmetries", "known_error": "In our tests on 8 metals, half of 23 measured Raman lines were met within 2.1%, but three were 13 to 15% off."}, "notes": ["Only a few kinds of bond are examined in naming a mode's motion, so it may also stretch others.", "The lines' areas aren't calculated.", "The k-points can move a metal's low modes far: in our tests a denser mesh raised one by half in one metal, and made a large imaginary one real in another.", "The values leave out spin–orbit coupling."], "caution": "Some of these results are doubtful; see the notes after them.", "values": {"lines_allowed_by_symmetry": 9, "strongest_line_cm-1": null, "strongest_line_percent_of_area": null, "strongest_line_efficiency_1e-9_per_cm_per_sr": null, "total_efficiency_1e-9_per_cm_per_sr": null, "lines": [{"frequency_cm-1": 125, "symmetry": "Ag", "kinetic_energy_and_motion": "Ta 80%, Mo 20%"}, {"frequency_cm-1": 138, "symmetry": "Bg", "kinetic_energy_and_motion": "Ta 98%"}, {"frequency_cm-1": 146, "symmetry": "Ag", "kinetic_energy_and_motion": "Ta 56%, Mo 42%"}, {"frequency_cm-1": 169, "symmetry": "Ag", "kinetic_energy_and_motion": "Mo 93%"}, {"frequency_cm-1": 208, "symmetry": "Bg", "kinetic_energy_and_motion": "Mo 97%"}, {"frequency_cm-1": 222, "symmetry": "Ag", "kinetic_energy_and_motion": "Ta 58%, Mo 42%"}, {"frequency_cm-1": 609, "symmetry": "Ag", "kinetic_energy_and_motion": "C 96%; stretches Ta–C and Mo–C"}, {"frequency_cm-1": 626, "symmetry": "Bg", "kinetic_energy_and_motion": "C 98%; stretches Mo–C and Ta–C"}, {"frequency_cm-1": 695, "symmetry": "Ag", "kinetic_energy_and_motion": "C 98%; stretches Mo–C and Ta–C"}], "optical_modes_by_where_symmetry_allows_them": {"Raman": "6Ag + 3Bg", "infrared": "3Au + 6Bu"}}, "structure": {"cell": {"a": 10.274, "b": 3.096, "c": 5.358, "beta": 101.74}, "sites": [["Ta", "4i", 0.3776, 0, 0.129], ["Mo", "4i", 0.1375, 0, 0.3683], ["C", "2a", 0, 0, 0], ["C", "4i", 0.2513, 0, 0.7565]], "relaxed_in": "r²SCAN", "starting_structure": "a calculated one from the Alexandria database"}, "ground_state": {"method": "r²SCAN", "program": "dft", "energy_above_hull_meV_per_atom": 44, "magnetic_order": "none"}, "notes_on_the_results": {"notes": ["In r²SCAN the crystal has no gap, so any laser would be in resonance.", "A separate calculation of its harmonic spectrum, by frozen waves, found no imaginary mode at its own wavevectors."]}, "run_times": {"this_property": ["r²SCAN DFPT Γ-point phonons with their ground state (7 atoms, 1,024 k-points): 10 min on 16 vCPUs (Intel Xeon)."]}}